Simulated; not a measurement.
{"formula": "BaCu4As2", "space_group": "R-3m", "property": "surface energy and work function", "of": {"face": "(1 0 -1 1)", "termination": "Cu, with As at 0.72 Å beneath it as cut"}, "method": {"name": "r²SCAN on a slab", "program": "dft", "known_error": "In our r²SCAN tests, work functions were 0.2 eV too low on average and up to 0.7 (37 faces of 16 crystals), and five elements' mean surface energies within 21% of measurement; compounds' are untested."}, "notes": ["Those differ slightly, which adds to the error of any difference between the runs, and can by itself fail a check.", "The surface stress is rough: in our test on one face of a metal, it went from 0.8 to 1.9 N/m with the mesh and the thickness.", "The cut breaks 17.2 Cu–As (2.47 to 2.76 Å), 11.5 Cu–Cu (2.56 to 2.76 Å) and 5.7 Ba–As (3.29 Å) bonds per nm², for the two new faces together.", "The slab is bare and stoichiometric. A learned potential (PET-OMat) chose its cut and starting positions, from which r²SCAN relaxed it, with its middle held. A reconstruction may have been missed, and no other thickness was tried.", "The remaining notes are on the crystal's structure and ground state.", "A real form can lie above another if it is made at high pressure or temperature. DFT can also misrank two forms, as r²SCAN puts rutile above anatase, and hcp Co above bcc."], "caution": "Some of these results are doubtful; see the notes after them.", "values": {"surface_energy_J_per_m2": 0.69, "work_function_eV": 3.58, "tensile_surface_stress_averaged_over_directions_N_per_m": 0.5, "outer_atoms_move_out_from_slab_middle_A": {"Cu": -0.11}}, "structure": {"cell": {"a": 4.189, "c": 24.705}, "sites": [["Ba", "3a", 0, 0, 0], ["Cu", "6c", 0, 0, 0.1445], ["Cu", "6c", 0, 0, 0.4442], ["As", "6c", 0, 0, 0.2428]], "relaxed_in": "r²SCAN", "starting_structure": "a measured one from the Crystallography Open Database", "slab": {"atoms": 28, "thickness_A": 14.4, "surface_cell": {"a": 4.19, "b": 8.58, "gamma": 104.1}}}, "ground_state": {"method": "r²SCAN", "program": "dft", "energy_above_hull_meV_per_atom": 47, "magnetic_order": "none"}, "notes_on_the_results": {"notes": ["Relaxing forms new Cu–As bonds of 2.32 Å in place of severed ones.", "It moves Cu atoms by up to 2.5 Å, so the values are of a face that has rearranged, and may no longer end as it was cut.", "The remaining notes are on the crystal's structure and ground state.", "Another structure of this formula, one from Alexandria in space group Cmmm, lies 29 meV per atom below the crystal."]}, "run_times": {"this_property": ["The learned potential PET-OMat, first guess at the structure, which DFT may not use (7 atoms): 11 s on 4 vCPUs (AMD EPYC).", "The learned potential PET-OMat, screening and relaxations of candidate slabs, 3 runs (at most 112 atoms): from 70 s (1 face) to 6.9 min (14 faces) on 16 vCPUs (AMD EPYC), summing to 9.3 min.", "r²SCAN relaxation in a fixed cell, 4 runs (cell with vacuum): from 10 s (14 atoms, 81 k-points, 4 steps) to 90 s (28 atoms, 45 k-points, 11 steps) on 16 vCPUs (AMD EPYC), summing to 3.1 min.", "r²SCAN single point, 3 runs: from 52 s (28 atoms, 78 k-points, cell with vacuum) to 73 s (28 atoms, 91 k-points, cell with vacuum) on 16 vCPUs (AMD EPYC), summing to 3.1 min.", "r²SCAN single point, 4 runs: from 33 s (14 atoms, 169 k-points, cell with vacuum) to 2.1 min (7 atoms, 1,729 k-points) on 4 vCPUs (AMD EPYC), summing to 5.0 min.", "r²SCAN single point (28 atoms, 104 k-points, cell with vacuum): 2.3 min on 16 vCPUs (AMD EPYC).", "Together these used 5.1 vCPU-hours.", "These runs were for 4 cuts of its faces together."]}}